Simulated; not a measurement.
{"series": "recombinative desorption, as the crystal changes (reaction: C₂H₅* + H* → C₂H₆(g); face: (0001)-2×2 with N adatoms; cover of the other sites: H; site: an adatom and the nearest rest atom)", "what_changes": "the crystal", "about": "These values are gathered from the members' own records, and the series may have further members that aren't given here. A pair of members is compared in the methods that have both. The methods disagree on it if two put it in opposite orders, each by more than any stated margin, and it's otherwise too close to tell if one is within that margin. Signs are counted likewise. A percentage is null where the mean size is within the margin. Agreement between methods doesn't show that they're right.", "quantities": [{"quantity": "the barrier from the lowest earlier minimum on the surface to the saddle, in eV", "methods_and_checks": ["Plane-wave PAW DFT on slabs in the DFT code, with no zero-point terms. A learned potential proposed the structures, r²SCAN+rVV10 converged them, and any other method is a single point on those. This sort of step missed our check against measurements. Against 6 measured barriers to the desorption of H₂ from Si, Ge and diamond, and of HCl and HBr from Ge, with zero-point terms added and the lowest of our mechanisms for each, r²SCAN+rVV10 was off by 0.33 eV on average (15% of their mean size), and too high in 4. On the same structures the error was 0.34 eV (15%) in HSE06-D3(BJ), 0.43 eV (19%) in rev-vdW-DF2, 0.49 eV (21%) in RPBE. Of 8 differences over 0.3 eV between those cases, r²SCAN+rVV10 had the right sign in 8, and was off by 0.63 eV (39%) on average. Most of the references rest on desorption peaks with an assumed prefactor, and are uncertain by about 15%. The largest misses, on diamond, are each for one mechanism. RPBE has no dispersion term, so can put a state that dispersion binds, as it does a large adsorbed molecule, far too high. The methods' agreement is therefore also counted without it."], "members": [{"member": "AlN, at an adatom and the nearest rest atom (N–C₂H₅ and Al–H)", "note": "Its own record lists a doubt.", "r²SCAN+rVV10": 3.81, "HSE06-D3(BJ)": 4.15, "rev-vdW-DF2": 3.75, "RPBE": 3.63}, {"member": "GaN, at an adatom and the nearest rest atom (N–C₂H₅ and Ga–H)", "r²SCAN+rVV10": 3.76, "HSE06-D3(BJ)": 4.05, "rev-vdW-DF2": 3.74, "RPBE": 3.59}, {"member": "InN, at an adatom and the nearest rest atom (N–C₂H₅ and In–H)", "note": "Its own record lists a doubt.", "r²SCAN+rVV10": 3.83, "HSE06-D3(BJ)": 4.19, "rev-vdW-DF2": 3.62, "RPBE": 3.62}], "agreement": {"margin": 0.03, "all methods but RPBE": {"on_each_member's_sign": {"agree": 3, "disagree": 0}, "on_each_pair's_order": {"agree": 0, "disagree": 2, "too_close_to_tell": 1}}, "all methods": {"on_each_member's_sign": {"agree": 3, "disagree": 0}, "on_each_pair's_order": {"agree": 0, "disagree": 2, "too_close_to_tell": 1}}, "HSE06-D3(BJ) against r²SCAN+rVV10": {"on_each_member's_sign": {"agree": 3, "disagree": 0}, "on_each_pair's_order": {"agree": 2, "disagree": 0, "too_close_to_tell": 1}, "mean_difference": 0.33, "mean_absolute_difference_as_percent_of_the_mean_size": 8.7, "mean_absolute_difference_in_changes_between_members_as_percent_of_their_mean_size": 100.0}, "rev-vdW-DF2 against r²SCAN+rVV10": {"on_each_member's_sign": {"agree": 3, "disagree": 0}, "on_each_pair's_order": {"agree": 0, "disagree": 1, "too_close_to_tell": 2}, "mean_difference": -0.0967, "mean_absolute_difference_as_percent_of_the_mean_size": 2.5, "mean_absolute_difference_in_changes_between_members_as_percent_of_their_mean_size": 271.4}, "RPBE against r²SCAN+rVV10": {"on_each_member's_sign": {"agree": 3, "disagree": 0}, "on_each_pair's_order": {"agree": 1, "disagree": 0, "too_close_to_tell": 2}, "mean_difference": -0.187, "mean_absolute_difference_as_percent_of_the_mean_size": 4.9, "mean_absolute_difference_in_changes_between_members_as_percent_of_their_mean_size": 57.1}}}, {"quantity": "the largest rise on the whole way from the reactants to the products, any desorption included, in eV", "methods_and_checks": ["Plane-wave PAW DFT on slabs in the DFT code, with no zero-point terms. A learned potential proposed the structures, r²SCAN+rVV10 converged them, and any other method is a single point on those. This sort of step missed our check against measurements. Against 6 measured barriers to the desorption of H₂ from Si, Ge and diamond, and of HCl and HBr from Ge, with zero-point terms added and the lowest of our mechanisms for each, r²SCAN+rVV10 was off by 0.33 eV on average (15% of their mean size), and too high in 4. On the same structures the error was 0.34 eV (15%) in HSE06-D3(BJ), 0.43 eV (19%) in rev-vdW-DF2, 0.49 eV (21%) in RPBE. Of 8 differences over 0.3 eV between those cases, r²SCAN+rVV10 had the right sign in 8, and was off by 0.63 eV (39%) on average. Most of the references rest on desorption peaks with an assumed prefactor, and are uncertain by about 15%. The largest misses, on diamond, are each for one mechanism. RPBE has no dispersion term, so can put a state that dispersion binds, as it does a large adsorbed molecule, far too high. The methods' agreement is therefore also counted without it."], "members": [{"member": "AlN, at an adatom and the nearest rest atom (N–C₂H₅ and Al–H)", "note": "Its own record lists a doubt.", "r²SCAN+rVV10": 3.81, "HSE06-D3(BJ)": 4.15, "rev-vdW-DF2": 3.75, "RPBE": 3.63}, {"member": "GaN, at an adatom and the nearest rest atom (N–C₂H₅ and Ga–H)", "r²SCAN+rVV10": 3.76, "HSE06-D3(BJ)": 4.05, "rev-vdW-DF2": 3.74, "RPBE": 3.59}, {"member": "InN, at an adatom and the nearest rest atom (N–C₂H₅ and In–H)", "note": "Its own record lists a doubt.", "r²SCAN+rVV10": 3.83, "HSE06-D3(BJ)": 4.19, "rev-vdW-DF2": 3.62, "RPBE": 3.62}], "agreement": {"margin": 0.03, "all methods but RPBE": {"on_each_member's_sign": {"agree": 3, "disagree": 0}, "on_each_pair's_order": {"agree": 0, "disagree": 2, "too_close_to_tell": 1}}, "all methods": {"on_each_member's_sign": {"agree": 3, "disagree": 0}, "on_each_pair's_order": {"agree": 0, "disagree": 2, "too_close_to_tell": 1}}, "HSE06-D3(BJ) against r²SCAN+rVV10": {"on_each_member's_sign": {"agree": 3, "disagree": 0}, "on_each_pair's_order": {"agree": 2, "disagree": 0, "too_close_to_tell": 1}, "mean_difference": 0.33, "mean_absolute_difference_as_percent_of_the_mean_size": 8.7, "mean_absolute_difference_in_changes_between_members_as_percent_of_their_mean_size": 100.0}, "rev-vdW-DF2 against r²SCAN+rVV10": {"on_each_member's_sign": {"agree": 3, "disagree": 0}, "on_each_pair's_order": {"agree": 0, "disagree": 1, "too_close_to_tell": 2}, "mean_difference": -0.0967, "mean_absolute_difference_as_percent_of_the_mean_size": 2.5, "mean_absolute_difference_in_changes_between_members_as_percent_of_their_mean_size": 271.4}, "RPBE against r²SCAN+rVV10": {"on_each_member's_sign": {"agree": 3, "disagree": 0}, "on_each_pair's_order": {"agree": 1, "disagree": 0, "too_close_to_tell": 2}, "mean_difference": -0.187, "mean_absolute_difference_as_percent_of_the_mean_size": 4.9, "mean_absolute_difference_in_changes_between_members_as_percent_of_their_mean_size": 57.1}}}, {"quantity": "the reaction energy, in eV", "methods_and_checks": ["Plane-wave PAW DFT on slabs in the DFT code, with no zero-point terms. A learned potential proposed the structures, r²SCAN+rVV10 converged them, and any other method is a single point on those. This sort of step missed our check against measurements. Against 6 measured barriers to the desorption of H₂ from Si, Ge and diamond, and of HCl and HBr from Ge, with zero-point terms added and the lowest of our mechanisms for each, r²SCAN+rVV10 was off by 0.33 eV on average (15% of their mean size), and too high in 4. On the same structures the error was 0.34 eV (15%) in HSE06-D3(BJ), 0.43 eV (19%) in rev-vdW-DF2, 0.49 eV (21%) in RPBE. Of 8 differences over 0.3 eV between those cases, r²SCAN+rVV10 had the right sign in 8, and was off by 0.63 eV (39%) on average. Most of the references rest on desorption peaks with an assumed prefactor, and are uncertain by about 15%. The largest misses, on diamond, are each for one mechanism. RPBE has no dispersion term, so can put a state that dispersion binds, as it does a large adsorbed molecule, far too high. The methods' agreement is therefore also counted without it."], "members": [{"member": "AlN, at an adatom and the nearest rest atom (N–C₂H₅ and Al–H)", "note": "Its own record lists a doubt.", "r²SCAN+rVV10": 1.88, "HSE06-D3(BJ)": 2.01, "rev-vdW-DF2": 1.84, "RPBE": 1.25}, {"member": "GaN, at an adatom and the nearest rest atom (N–C₂H₅ and Ga–H)", "r²SCAN+rVV10": 2.2, "HSE06-D3(BJ)": 2.3, "rev-vdW-DF2": 2.07, "RPBE": 1.43}, {"member": "InN, at an adatom and the nearest rest atom (N–C₂H₅ and In–H)", "note": "Its own record lists a doubt.", "r²SCAN+rVV10": 1.8, "HSE06-D3(BJ)": 2.01, "rev-vdW-DF2": 1.6, "RPBE": 1.0}], "agreement": {"margin": 0.03, "all methods but RPBE": {"on_each_member's_sign": {"agree": 3, "disagree": 0}, "on_each_pair's_order": {"agree": 2, "disagree": 0, "too_close_to_tell": 1}}, "all methods": {"on_each_member's_sign": {"agree": 3, "disagree": 0}, "on_each_pair's_order": {"agree": 2, "disagree": 0, "too_close_to_tell": 1}}, "HSE06-D3(BJ) against r²SCAN+rVV10": {"on_each_member's_sign": {"agree": 3, "disagree": 0}, "on_each_pair's_order": {"agree": 2, "disagree": 0, "too_close_to_tell": 1}, "mean_difference": 0.147, "mean_absolute_difference_as_percent_of_the_mean_size": 7.5, "mean_absolute_difference_in_changes_between_members_as_percent_of_their_mean_size": 27.5}, "rev-vdW-DF2 against r²SCAN+rVV10": {"on_each_member's_sign": {"agree": 3, "disagree": 0}, "on_each_pair's_order": {"agree": 3, "disagree": 0}, "mean_difference": -0.123, "mean_absolute_difference_as_percent_of_the_mean_size": 6.3, "mean_absolute_difference_in_changes_between_members_as_percent_of_their_mean_size": 40.0}, "RPBE against r²SCAN+rVV10": {"on_each_member's_sign": {"agree": 3, "disagree": 0}, "on_each_pair's_order": {"agree": 3, "disagree": 0}, "mean_difference": -0.733, "mean_absolute_difference_as_percent_of_the_mean_size": 37.4, "mean_absolute_difference_in_changes_between_members_as_percent_of_their_mean_size": 42.5}}}]}